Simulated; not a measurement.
{"formula": "MnPt2Zn", "space_group": "P4/mmm", "property": "plasma frequency and Fermi velocity", "method": {"name": "r²SCAN", "program": "The DFT code and BoltzTraP2 26.3.1", "known_error": "In our tests on 28 metals, its plasma frequencies missed the measured ones by 13% in the median and were mostly too high, most of all in the magnets Fe and FeSn, at 1.7 and 2.6 times the measured."}, "notes": ["BoltzTraP2 interpolated the bands from 1098 irreducible k-points. The sums over the Fermi surface are at 300 K, without spin–orbit coupling. The plasma frequency is Drude's, unscreened. All electrons are taken to have one mean free path λ, which isn't calculated. Correlations that make electrons heavier are left out.", "These are the figures of the magnetic order that is given, and can change much with that order.", "The remaining notes are on the crystal's structure and ground state.", "r²SCAN can give a metal moments that are too large, or that the real one lacks, and can choose the wrong order."], "caution": "The crystal's structure or ground state is in some doubt; see the notes after the results.", "values": {"plasma_frequency_eV": 5.18, "rms_fermi_velocity_1e5_m_per_s": 7.57, "resistivity_times_mean_free_path_1e-16_ohm_m2": 14.5, "lowest_plasma_frequency_eV": 4.67, "highest_plasma_frequency_eV": 6.08, "resistivity_times_mean_free_path_along_best_axis_1e-16_ohm_m2": 11.1, "resistivity_times_mean_free_path_along_worst_axis_1e-16_ohm_m2": 17.0}, "structure": {"cell": {"a": 4.042, "c": 3.554}, "sites": [["Mn", "1a", 0, 0, 0], ["Pt", "2e", 0, 0.5, 0.5], ["Zn", "1c", 0.5, 0.5, 0]], "relaxed_in": "r²SCAN", "starting_structure": "a calculated one from the Alexandria database"}, "ground_state": {"method": "r²SCAN", "program": "dft", "energy_above_hull_meV_per_atom": 23, "magnetic_order": "antiferromagnetic"}, "notes_on_the_results": {"notes": ["The plasma frequency is 4.67 eV in the ab plane and 6.08 along c, with a root mean square of 5.18. On their own k-mesh, these sums have 0.26 states per eV and atom at the Fermi level.", "The resistivity times λ is 17.0 × 10⁻¹⁶ Ω m² in the ab plane and 11.1 along c, with a harmonic mean of 14.5.", "The remaining notes are on the crystal's structure and ground state.", "The crystal lies 23 meV per atom above another structure of this formula, one from the Materials Project in space group I4/mmm."]}, "run_times": {"this_property": ["r²SCAN single point with band energies, 8 runs (8 atoms, 720 k-points, spin-polarised): from 11 s (bands at 75 k-points) to 25 s (bands at 320 k-points) on 16 vCPUs (AMD EPYC), summing to 2.5 min.", "BoltzTraP2, band interpolation and Boltzmann transport, 4 runs (8 atoms, 10 bands): from 20 s (75 irreducible k-points) to 27 s (1,098 irreducible k-points) on 4 vCPUs (AMD EPYC), summing to 90 s.", "Together these used 47 vCPU-minutes."]}}